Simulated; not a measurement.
{"formula": "Ag2AuSn4", "space_group": "C2/m", "property": "plasma frequency and Fermi velocity", "method": {"name": "r²SCAN", "program": "The DFT code and BoltzTraP2 26.3.1", "known_error": "In our tests on 28 metals, its plasma frequencies missed the measured ones by 13% in the median and were mostly too high, most of all in the magnets Fe and FeSn, at 1.7 and 2.6 times the measured."}, "notes": ["BoltzTraP2 interpolated the bands from 1026 irreducible k-points. The sums over the Fermi surface are at 300 K, without spin–orbit coupling. The plasma frequency is Drude's, unscreened. All electrons are taken to have one mean free path λ, which isn't calculated. Correlations that make electrons heavier are left out.", "The remaining notes are on the crystal's structure and ground state.", "r²SCAN puts grey tin, the reference for Sn, about 0.1 eV per atom too far below white tin, the metal (against the real difference in Mehl et al., arXiv:2010.07168). So a metal's formation energy can be about 0.1 eV too high for each Sn atom, as our fit to measured intermetallics also finds, with a wide scatter. That changes its energy above the hull only where elemental Sn is a competing phase."], "structure": {"cell": {"a": 13.224, "b": 4.442, "c": 5.832, "beta": 106.69}, "sites": [["Ag", "4i", 0.2178, 0, 0.343], ["Au", "2a", 0, 0, 0], ["Sn", "4i", 0.1769, 0, 0.8273], ["Sn", "4i", 0.4422, 0, 0.6854]], "relaxed_in": "r²SCAN", "starting_structure": "a calculated one from the Alexandria database"}, "values": {"plasma_frequency_eV": 6.24, "rms_fermi_velocity_1e5_m_per_s": 10.0, "resistivity_times_mean_free_path_1e-16_ohm_m2": 13.2, "lowest_plasma_frequency_eV": 5.82, "highest_plasma_frequency_eV": 6.65, "resistivity_times_mean_free_path_along_best_axis_1e-16_ohm_m2": 11.6, "resistivity_times_mean_free_path_along_worst_axis_1e-16_ohm_m2": 14.9}, "ground_state": {"method": "r²SCAN", "program": "dft", "energy_above_hull_meV_per_atom": 71, "magnetic_order": "none"}, "notes_on_the_results": {"notes": ["The plasma frequency is 6.65 eV at 18° from c, 6.22 along b and 5.82 at 18° from the normal to the bc plane, with a root mean square of 6.24. On their own k-mesh, these sums have 0.35 states per eV and atom at the Fermi level.", "The resistivity times λ is 11.6 × 10⁻¹⁶ Ω m² at 20° from c, 13.4 along b and 14.9 at 11° from [101], with a harmonic mean of 13.2."]}, "run_times": {"this_property": ["r²SCAN single point with band energies, 5 runs (7 atoms, 315 k-points): from 11 s (bands at 146 k-points) to 24 s (bands at 1,026 k-points) on 16 vCPUs (AMD EPYC), summing to 82 s.", "BoltzTraP2, band interpolation and Boltzmann transport, 3 runs (7 atoms, 6 bands): from 13 s (1,026 irreducible k-points) to 17 s (146 irreducible k-points) on 4 vCPUs (AMD EPYC), summing to 44 s.", "Together these used 25 vCPU-minutes."]}}